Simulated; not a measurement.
{"step": "SiH3Cl* → SiH3* + Cl*", "covered_by": "F*, 8 in the cell, or 5.1 a nm²", "face": "PtSi(011)", "about": "Part of a network of reactions for the thermal atomic layer deposition of PtSi on itself. The slab was cut from the crystal at rev-vdW-DF2's lattice (a = 5.657, b = 3.626, c = 5.967 Å), and is 8.2 Å thick, with its lowest 50% of atoms held and Si outermost. In rev-vdW-DF2 it had the lowest surface energy of 37 endings of 9 low-index faces that aren't polar, each in its smallest cell, at chemical potentials midway between those of the film's equilibria with its two neighbouring solids. In rev-vdW-DF2's tests of this slab with Cl, CO and an adatom, a finer k-mesh than the energies' moved an energy of adsorption by up to 0.02 eV (1.4%), and more held layers by 0.11 eV (9.7%), where the percentages are of those energies' mean size.", "method": "Plane-wave PAW DFT in our DFT code. rev-vdW-DF2 made the structures and vibrations, from starts that learned potentials proposed, and r²SCAN+rVV10, optB88-vdW and RPBE are single points on those structures. optB88-vdW is close kin to rev-vdW-DF2, so their agreement shows little. RPBE has no dispersion, so it binds large fragments too weakly, to the slab and to each other. A star marks what is adsorbed. Energies are electronic, with no zero-point energy unless they say so. PET-MAD ran with D3 dispersion. The slab is Pt48Si48, with its lowest 48 atoms held, in a cell of 1.58 nm² by 25 Å, with a dipole correction. Its k-mesh is 2×2 shifted for structures and 2×2 shifted for energies, which are extrapolated from a Gaussian smearing of 0.2 eV. Each energy had a search for lower electronic states. rev-vdW-DF2's also tested for a magnet, and the other methods have spin only where it found one. In a bond or a structure the slab's atoms are marked (s) and the layer's (l), and z is from the slab's highest atom under the layer alone. Atoms count as bonded within 1.22 times the sum of their covalent radii plus 0.1 Å, and hollows of different stacking aren't told apart. Wavenumbers are with the slab held still, so by the reduced mass the stretch of a bond to one of its atoms is too low, by up to about half where that atom is much the lighter. The layer is held still too, so the stretch of a heavy atom's bond to one of its light atoms can be several times too low. The layer's copies are spectators, and whatever the equation names is added to them. Every structure has that same count, which stay whole on the slab but are arranged anew, and its energy is taken against the layer alone, as its own search arranged it, which needn't be the lowest way. What is added can squeeze the spectators into the rest of a small cell, which can cost more than on a wide face at this coverage. Only a metal atom that is added, bare or in a complex, may bond to spectators, and not if one of its ligands is their like. Any other bond to one counts as another species, and so as another step. Whether such a layer would form, or last at a process's temperature, isn't tested here. Each reactant and product is at its lowest found, in a cell of its own with the whole layer. But SiH3Cl* was sought by landing the free molecule, so a lower form may lie behind a barrier. A path may pass through such a form, and the values still count from the given one.", "the_layer_alone_in_rev-vdW-DF2": {"copies_by_their_bonds": {"F to 1 Si": 8}}, "search": "The learned potential PET-MAD began 18 scans and 40 guesses with the bonds half made, tried tops in 112 further arrangements of the spectators, and refined the lowest. DFT tried 2 of its lowest paths, and a lower one may exist. Moves between sites, of the spectators too, are taken to be faster than the step.", "known_errors": ["Against 15 barriers of small molecules on Ru, Rh, Ir and NiAl, derived from measurements (three are those of functionals that match molecular beams, one of them RPBE), the mean absolute error was 0.41 eV (46% of the mean size) in rev-vdW-DF2, 0.50 (55%) in r²SCAN+rVV10, 0.35 (39%) in optB88-vdW and 0.16 (18%) in RPBE. On average rev-vdW-DF2 put the 7 from the gas 0.56 eV (77%) too low, the 5 splittings on the surface 0.29 eV (31%) too low and the 3 recombinations 0.28 eV (22%) too high. In rev-vdW-DF2, 29 differences between them of over 0.2 eV (0.87 on average) were 58% off, and 86% had the right sign. So rev-vdW-DF2 missed our pass mark (0.2 eV and 25%, with differences under 50% off and 85% right in sign). RPBE met it. Trends between faces are barely tested. No measured case had a halogen, a precursor or a large ligand, or was on Mo or a silicide.", "That check is of clean faces. Among spectators only two values were checked, water's binding among O on Ru and CO's barrier to burning among O on Rh (with 0.44 of a layer, against the measured 0.5), and the mean absolute error was 0.18 eV (20% of the mean size) in rev-vdW-DF2, 0.33 (37%) in r²SCAN+rVV10, 0.18 (21%) in optB88-vdW and 0.27 (30%) in RPBE. These are too few for a pass.", "A lower arrangement may exist. A fragment that is no step's reactant has seldom had such a start.", "Of 161 random states and tops on covered faces, a search twice as long from another seed found one lower by over 0.1 eV for 29 (18%), by 1.12 eV at most, and only a higher one for 25. It found one for 1 of the 2 that had none.", "In 14 random cases with no spin in the narrower cells, VASP's r²SCAN+rVV10 gave the saddles' heights over their two ends within 0.008 eV of this program's on average (1.0% of their mean size), and 0.04 eV at worst."], "outcome": "The top is a saddle that was converged on DFT's forces, with a negative curvature along its mode. DFT relaxations from its two sides gave the structures before and after it. Those could stop at 0.05 eV/Å, so either may be a shelf and no true minimum.", "top_above_the_reactants_eV": {"covered": {"rev-vdW-DF2": 1.39, "r²SCAN+rVV10": 1.46, "optB88-vdW": 1.45, "RPBE": 1.9, "range": "0.51 eV, 33% of their mean size (0.07 eV without RPBE)"}, "clean": {"rev-vdW-DF2": 0.43, "r²SCAN+rVV10": 0.42, "optB88-vdW": 0.51, "RPBE": 0.7}}, "top_above_the_free_molecule_eV": {"covered": {"rev-vdW-DF2": 1.05, "r²SCAN+rVV10": 1.05, "optB88-vdW": 1.0, "RPBE": 2.18, "range": "1.18 eV, 89% of their mean size (0.05 eV without RPBE)", "signs": "agree"}, "clean": {"rev-vdW-DF2": 0.12, "r²SCAN+rVV10": 0.07, "optB88-vdW": 0.11, "RPBE": 0.88}}, "top_above_the_products_eV": {"covered": {"rev-vdW-DF2": 1.24, "r²SCAN+rVV10": 1.36, "optB88-vdW": 1.32, "RPBE": 1.43, "range": "0.19 eV, 14% of their mean size (0.12 eV without RPBE)"}, "clean": {"rev-vdW-DF2": 1.8, "r²SCAN+rVV10": 2.06, "optB88-vdW": 1.81, "RPBE": 2.08}}, "reaction_energy_eV": {"covered": {"rev-vdW-DF2": 0.15, "r²SCAN+rVV10": 0.09, "optB88-vdW": 0.12, "RPBE": 0.47, "range": "0.38 eV, 183% of their mean size (0.06 eV without RPBE)", "signs": "agree"}, "clean": {"rev-vdW-DF2": -1.37, "r²SCAN+rVV10": -1.64, "optB88-vdW": -1.31, "RPBE": -1.38}}, "rise_of_the_top_from_the_clean_face_eV": {"rev-vdW-DF2": 0.93, "r²SCAN+rVV10": 0.97, "optB88-vdW": 0.89, "RPBE": 1.3, "range": "0.41 eV, 40% of their mean size (0.08 eV without RPBE)", "signs": "agree"}, "rates": {"about": "By transition-state theory, at kT/h over the highest in free energy of the top and the two sides, with no tunnelling, diffusion or count of equivalent paths. Where two fragments meet, a constant is per site, and is to be multiplied by both coverages. The adsorbate's atoms vibrate harmonically on a rigid slab, with imaginary modes and those under 50 cm⁻¹ raised to that, which understates the entropy of what is loosely bound. They leave out the layer's own vibrations and the entropy of its arrangements.", "°C": [200, 300, 400], "forward": {"rev-vdW-DF2_zero_point_change_to_the_top_eV": -0.01, "rev-vdW-DF2_prefactor_over_the_top_at_300_°C_per_s": "1.7e+11", "log10_rate_constant_per_s": {"rev-vdW-DF2": [-3.5, -0.9, 0.9], "r²SCAN+rVV10": [-4.2, -1.5, 0.4], "optB88-vdW": [-4.1, -1.4, 0.5], "RPBE": [-8.9, -5.4, -2.9], "range": [5.4, 4.5, 3.8], "range_without_RPBE": [0.7, 0.6, 0.5]}}, "backward": {"rev-vdW-DF2_zero_point_change_to_the_top_eV": -0.01, "rev-vdW-DF2_prefactor_over_the_top_at_300_°C_per_s": "3.5e+12", "log10_rate_constant_per_s": {"rev-vdW-DF2": [-0.6, 1.7, 3.3], "r²SCAN+rVV10": [-1.9, 0.7, 2.4], "optB88-vdW": [-1.5, 1.0, 2.7], "RPBE": [-2.6, 0.1, 2.0], "range": [2.0, 1.6, 1.3], "range_without_RPBE": [1.3, 1.0, 0.9]}}, "from_the_gas": {"about": "Of an ideal gas that is trapped at every collision, and then either leaves or takes this step, on 15 sites a nm². It assumes a free way to where the path begins, which may be a ready hole in the layer, so the real chance may be orders of magnitude lower.", "collisions_per_site_and_s_at_10_Pa": [9900.0, 9000.0, 8300.0], "log10_chance_per_collision_if_the_way_in_is_free": {"rev-vdW-DF2": [-15.7, -13.6, -12.0], "r²SCAN+rVV10": [-15.7, -13.5, -12.0], "optB88-vdW": [-15.2, -13.1, -11.7], "RPBE": [-27.8, -23.5, -20.5], "range": [12.6, 10.4, 8.8], "range_without_RPBE": [0.5, 0.5, 0.3]}}}, "in_rev-vdW-DF2": {"apart": {"SiH3Cl*": "it lies clear of the slab", "Cl*": "Cl to 1 Si", "SiH3*": "Si to 1 Pt"}, "along_the_path": {"before": {"eV_against_the_top_on_the_structures_mesh": -1.38, "parting_Si1–Cl5_Å": 2.08, "bonded": "it lies clear of the slab"}, "top": {"eV_against_the_top_on_the_structures_mesh": 0.0, "parting_Si1–Cl5_Å": 2.5, "bonded": "Si to 1 Pt; Cl to 1 Pt"}, "after": {"eV_against_the_top_on_the_structures_mesh": -0.35, "parting_Si1–Cl5_Å": 3.38, "bonded": "Si to 1 Pt; Cl to 1 Pt"}}, "at_the_top": {"bonds_to_the_slab_Å": {"Si1–Pt(s)": [2.85], "Cl5–Pt(s)": [2.54]}, "own_bonds_Å": {"Si1–H2": 1.48, "Si1–H3": 1.5, "Si1–H4": 1.48, "Si1–Cl5": 2.5}, "bader_charge_e": -0.01, "bader_charges_e": {"Si1": 2.34, "H2": -0.6, "H3": -0.64, "H4": -0.61, "Cl5": -0.49}, "work_function_eV": {"the_layer_alone": 6.17, "with_it": 6.04}, "wavenumbers_cm-1": "198i 98 99 147 175 207 304 531 618 826 903 1019 2087 2195 2229", "to_the_nearest_spectators_Å": ["Si1–F(l) 3.05", "Cl5–F(l) 3.17", "Cl5–F(l) 3.29"], "structure_Å": "Si1 0.00 0.00 1.90; H2 1.15 -0.64 2.58; H3 -1.03 -1.04 1.58; H4 -0.76 0.95 2.74; Cl5 1.37 2.06 1.56; Pt(s) 0.83 -0.47 -0.79; Pt(s) 2.37 2.04 -0.77; F(l) 0.56 -2.98 1.61; F(l) 4.23 3.43 1.62; F(l) 3.54 -0.42 1.54"}}, "notes": ["In RPBE the reactant lies above the free molecule at this structure, so barriers and rates from that state mean little there."], "notes_on_the_results": {"doubts": ["Cl*, with the layer, moves an atom of the slab by about 1.63 Å, so it doesn't simply lie on the face as that was cut."]}, "run_times": ["a search for a fragment's layers with the learned potential PET-MAD (120 atoms): 4,439 s on 16 vCPUs (AMD EPYC).", "anneals by molecular dynamics, and relaxations with a learned potential, and not DFT (104 atoms): 102 s on one shared H100.", "relaxations with a learned potential, and not DFT (104 atoms): 1 s on one shared H100.", "rev-vdW-DF2 relaxation of a slab in our DFT code, 3 runs (104 atoms): 104 to 128 s each on 16 vCPUs (AMD EPYC, Intel Xeon).", "rev-vdW-DF2 single point on a slab in our DFT code, with a search for lower electronic states, 3 runs (104 to 109 atoms): 52 to 946 s each on 16 vCPUs (AMD EPYC, Intel Xeon).", "a search for a fragment's poses with the learned potential PET-MAD (101 atoms): 316 s on 16 vCPUs (Intel Xeon).", "a search for a step's saddles with the learned potential PET-MAD, 2 runs (101 to 109 atoms): 1,484 to 2,697 s each on 16 vCPUs (AMD EPYC).", "a search for a fragment's poses among spectators with the learned potential PET-MAD (109 atoms): 372 s on 16 vCPUs (AMD EPYC).", "rev-vdW-DF2 search for a saddle and its ends in our DFT code, with the learned potential PET-MAD choosing the steps (109 atoms): 774 s on 16 vCPUs (AMD EPYC).", "r²SCAN+rVV10 single point on a slab in our DFT code, with a search for lower electronic states, 2 runs (104 to 109 atoms): 228 to 269 s each on 16 vCPUs (AMD EPYC).", "optB88-vdW single point on a slab in our DFT code, with a search for lower electronic states, 2 runs (104 to 109 atoms): 65 to 155 s each on 16 vCPUs (AMD EPYC, Intel Xeon).", "RPBE single point on a slab in our DFT code, with a search for lower electronic states, 2 runs (104 to 109 atoms): 32 to 36 s each on 16 vCPUs (AMD EPYC).", "rev-vdW-DF2 force constants of an adsorbate by finite differences in our DFT code (109 atoms): 956 s on 16 vCPUs (Intel Xeon)."]}